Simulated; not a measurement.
{"formula": "Cs6H5I", "space_group": "C2/m", "property": "relaxed structure and formation energy", "method": {"name": "r²SCAN+rVV10", "program": "dft"}, "notes": ["A learned potential took the relaxation's first steps, and DFT finished it. No distortion of lower symmetry was looked for, except any that an order of spins or orbitals brings, so the crystal may be unstable against one.", "The values with spin–orbit coupling rest on a further run, with no atom moved. All the others leave it out.", "The hull is built from a list of measured and predicted phases of these elements, in the same method. Most of those were relaxed by a learned potential and then loosely by DFT, which in a few left the potential's cell as it was.", "The formation energy leaves out zero-point energy, which matters with so much hydrogen.", "A label such as Cs1 counts that element's sites, in the structure's order.", "The formation energy is relative to bcc Cs, H₂ molecules and solid I₂.", "Our list of phases has no other structure of this formula, so none was compared.", "The gap in r²SCAN+rVV10 is typically 20 to 30% too narrow, by our tests."], "values": {"formation_energy_eV_per_atom": -0.502, "energy_above_hull_meV_per_atom": 49, "cohesive_energy_eV_per_atom": 1.99, "band_gap_eV": 3.25, "gap_is_direct": false, "least_direct_gap_eV": 3.27, "density_g_per_cm3": 3.57, "volume_Å3_per_atom": 36.04, "magnetic_order": "none", "formation_energy_with_spin_orbit_eV_per_atom": -0.5, "band_gap_with_spin_orbit_eV": 3.25, "least_direct_gap_with_spin_orbit_eV": 3.27, "dimensions_of_bonding": 3, "is_polar": false, "nearest_neighbours_Å": {"Cs–H": 2.96, "Cs–I": 3.65}, "neighbours": {"Cs1": "5 H (1 at 2.96, 2 at 3.20 and 2 at 3.39 Å) and 1 I at 3.68 Å [CsH₅I octahedron, uneven bonds, angles 84 to 98°]", "Cs2": "5 H at 3.02 to 3.51 Å and 1 I at 3.65 Å [CsH₅I octahedron, uneven bonds, angles 80 to 98°]", "H1": "6 Cs (2 at 2.96 and 4 at 3.38 Å)", "H2": "6 Cs (2 at 3.02, 2 at 3.20 and 2 at 3.51 Å)", "H3": "6 Cs (2 at 3.18, 2 at 3.22 and 2 at 3.39 Å)", "I": "6 Cs (4 at 3.65 and 2 at 3.68 Å)"}, "lowest_mixture_of_other_formulas": [{"formula": "CsH", "space_group": "Pm-3m", "share_of_atoms": 0.833, "formation_energy_eV_per_atom": -0.3, "structure_is_from": "the Materials Project"}, {"formula": "CsI", "space_group": "Pm-3m", "share_of_atoms": 0.167, "formation_energy_eV_per_atom": -1.802, "structure_is_from": "the Materials Project"}], "energy_above_that_mixture_meV_per_atom": 49}, "structure": {"cell": {"a": 8.15, "b": 13.991, "c": 8.073, "beta": 110.01}, "sites": [["Cs", "4i", 0.2296, 0, 0.7837], ["Cs", "8j", 0.2168, 0.1878, 0.2405], ["H", "2a", 0, 0, 0], ["H", "4g", 0, 0.341, 0], ["H", "4h", 0, 0.1704, 0.5], ["I", "2d", 0, 0.5, 0.5]], "relaxed_in": "r²SCAN+rVV10", "before_relaxation": {"source": "a calculated one from the Alexandria database", "space_group": "C2/m", "cell": {"a": 8.262, "b": 14.246, "c": 8.197, "beta": 109.86}, "sites": [["Cs", "4i", 0.2346, 0, 0.7862], ["Cs", "8j", 0.2191, 0.1863, 0.2436], ["H", "2a", 0, 0, 0], ["H", "4g", 0, 0.3371, 0], ["H", "4h", 0, 0.1711, 0.5], ["I", "2d", 0, 0.5, 0.5]]}}, "notes_on_the_results": {"notes": ["The CsH in the mixture lies 7 meV per atom below a measured form, which is in space group Fm-3m (COD 9008622).", "The relaxed crystal is itself among the listed phases, one from Alexandria.", "No moments survive from a start with parallel spins.", "The band gap is indirect, from Γ to the zone-boundary point k = (0, 1, 0). The least direct gap lies at the zone-boundary point k = (0, 1, 0). Here k is in the reciprocal axes of the conventional cell."], "on_the_method": {"known_error": "On compounds with a large volume per atom in our tests, it missed measured formation enthalpies by 0.06 eV per atom and volumes by 1.7% on average. Its competing phases and elements may have used any of our builds. Put on one zero, their energies agreed within 0.13 meV per atom in nine of ten, but about one magnetic run in fifty ended in another state."}}, "run_times": {"relaxation_and_ground_state": ["The learned potential PET-MAD, first guess at the structure, which DFT may not use (12 atoms): 17 s on 4 vCPUs (AMD EPYC).", "r²SCAN+rVV10 single point, 2 runs (12 atoms): 10 s (20 k-points) and 31 s (3×3×3 k-mesh, spin-polarised) on 4 vCPUs (Intel Xeon).", "r²SCAN+rVV10 relaxation, 2 runs (12 atoms): 8 s (3×3×3 k-mesh, 6 steps) and 13 s (96 k-points, 2 steps) on 16 vCPUs (Intel Xeon).", "r²SCAN+rVV10 single point with band energies, 2 runs (12 atoms, 3×3×3 k-mesh): 9 s (bands at 40 k-points) and 11 s (bands at 75 k-points) on 16 vCPUs (Intel Xeon).", "r²SCAN+rVV10+SOC single point with band energies (12 atoms, 20 k-points, bands at 9 k-points): 10 s on 16 vCPUs (Intel Xeon).", "Together these used 17 vCPU-minutes."]}}